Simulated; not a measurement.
{"formula": "In(SeH)Se", "space_group": "Pc", "property": "relaxed structure and formation energy", "method": {"name": "r²SCAN+rVV10", "program": "dft", "known_error": "On layered crystals in our tests, it missed measured formation enthalpies by 0.08 eV per atom and volumes by 1.9% on average. Its competing phases and elements may have used any of our builds. Put on one zero, their energies agreed within 0.13 meV per atom in nine of ten, but about one magnetic run in fifty ended in another state."}, "notes": ["A learned potential took the relaxation's first steps, and DFT finished it. No distortion of lower symmetry was looked for, except any that an order of spins or orbitals brings, so the crystal may be unstable against one.", "The hull is built from a list of measured and predicted phases of these elements, in the same method. Most of those were relaxed by a learned potential and then loosely by DFT, which in a few left the potential's cell as it was.", "The formation energy leaves out zero-point energy, which matters with so much hydrogen.", "A label such as Se1 counts that element's sites, in the structure's order.", "The formation energy is relative to fcc In, H₂ molecules and trigonal Se.", "Our list of phases has no other structure of this formula, so none was compared."], "caution": "Some of these results are doubtful; see the notes after them.", "values": {"formation_energy_eV_per_atom": -0.422, "energy_above_hull_meV_per_atom": 4, "cohesive_energy_eV_per_atom": 3.02, "band_gap_eV": 0.98, "gap_is_direct": true, "least_direct_gap_eV": 0.98, "density_g_per_cm3": 4.68, "volume_Å3_per_atom": 24.29, "magnetic_order": "none", "dimensions_of_bonding": 2, "is_polar": true, "nearest_neighbours_Å": {"H–Se": 1.48, "In–Se": 2.53}, "neighbours": {"In": "4 Se (1 at 2.53, 2 at 2.63 and 1 at 2.64 Å) [InSe₄ tetrahedron, angles 99 to 122°]", "H": "1 Se at 1.48 Å, facing 1 Se at 2.77 Å (Se–H···Se 172°)", "Se1": "1 H at 1.48 Å and 1 In at 2.53 Å", "Se2": "3 In (2 at 2.63 and 1 at 2.64 Å)"}, "shortest_distances_of_other_pairs_Å": {"In–In": 3.99}, "lowest_mixture_of_other_formulas": [{"formula": "In2Se3", "space_group": "I4_1/amd", "share_of_atoms": 0.625, "formation_energy_eV_per_atom": -0.674, "structure_is_by_analogy": true}, {"formula": "H2Se", "space_group": "Pbcm", "share_of_atoms": 0.375, "formation_energy_eV_per_atom": -0.012, "structure_is_by_analogy": true}], "energy_above_that_mixture_meV_per_atom": 4}, "structure": {"cell": {"a": 6.872, "b": 4.063, "c": 6.962, "beta": 90.98}, "sites": [["In", "2a", 0, 0.2402, 0], ["H", "2a", 0.3683, 0.437, 0.1829], ["Se", "2a", 0.3665, 0.2017, 0.0201], ["Se", "2a", 0.8222, 0.2582, 0.3319]], "relaxed_in": "r²SCAN+rVV10", "before_relaxation": {"source": "a calculated one from the Open Quantum Materials Database", "space_group": "Pc", "cell": {"a": 7.227, "b": 4.134, "c": 7.044, "beta": 92.22}, "sites": [["In", "2a", 0, 0.2417, 0], ["H", "2a", 0.3548, 0.4494, 0.1818], ["Se", "2a", 0.3524, 0.2122, 0.0193], ["Se", "2a", 0.8291, 0.2558, 0.3284]]}}, "notes_on_the_results": {"notes": ["Through its 4 Se, In shares corners with 6 In (In–Se–In 99 to 101°).", "The strongest bonds, judged by their lengths, form layers, and the shortest contact between those is H–Se at 3.35 Å. Between atoms other than H it is Se–Se at 3.79 Å.", "No moments survive from a start with parallel spins.", "The band gap is direct, at Γ.", "At its size, the gap in r²SCAN+rVV10 is typically 20 to 40% too narrow, by our tests, and can be under half the real one."]}, "run_times": {"relaxation_and_ground_state": ["The learned potential PET-MAD, first guess at the structure, which DFT may not use (8 atoms): 15 s on 4 vCPUs (AMD EPYC).", "r²SCAN+rVV10 single point (8 atoms, 48 k-points, spin-polarised): 21 s on 4 vCPUs (Intel Xeon).", "r²SCAN+rVV10 relaxation, 2 runs (8 atoms): 10 s (192 k-points, 2 steps) and 13 s (80 k-points, 8 steps) on 16 vCPUs (AMD EPYC).", "r²SCAN+rVV10 single point with band energies (8 atoms, 128 k-points, bands at 192 k-points): 12 s on 16 vCPUs (AMD EPYC).", "r²SCAN+rVV10 single point with band energies (8 atoms, 128 k-points, bands at 16 k-points): 21 s on 4 vCPUs (Intel Xeon).", "Together these used 13 vCPU-minutes."]}}